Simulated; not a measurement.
{"fragment": "CpH", "formula": "C5H6", "covered_by": "Si*, 18 in the cell, or 15.6 a nm²", "abbreviations": {"CpH": "cyclopentadiene, C5H6"}, "face": "NiSi₂(111)", "about": "Part of a network of reactions for the thermal atomic layer deposition of NiSi2 on itself. The slab was cut from the crystal at rev-vdW-DF2's lattice (a = 5.437 Å), and is 10.9 Å thick, with its lowest 50% of atoms held and Si outermost. In rev-vdW-DF2 it had the lowest surface energy of 18 endings of 9 low-index faces that aren't polar, each in its smallest cell, at chemical potentials midway between those of the film's equilibria with its two neighbouring solids. In rev-vdW-DF2's tests of this slab with Cl, CO and an adatom, a finer k-mesh than the energies' moved an energy of adsorption by up to 0.02 eV (2.5%), a wider cell (where the site was the same) by 0.009 eV (1.1%), and more held layers by 0.01 eV (1.2%), where the percentages are of those energies' mean size.", "method": "Plane-wave PAW DFT in our DFT code. rev-vdW-DF2 made the structures and vibrations, from starts that learned potentials proposed, and r²SCAN+rVV10, optB88-vdW and RPBE are single points on those structures. optB88-vdW is close kin to rev-vdW-DF2, so their agreement shows little. RPBE has no dispersion, so it binds large fragments too weakly, to the slab and to each other. A star marks what is adsorbed. Energies are electronic, with no zero-point energy unless they say so. PET-MAD ran with D3 dispersion. The slab is Ni36Si72, with its lowest 54 atoms held, in a cell of 1.15 nm² by 30 Å, with a dipole correction. Its k-mesh is 2×2 shifted for structures and 3×3 shifted for energies, which are extrapolated from a Gaussian smearing of 0.2 eV. Each energy had a search for lower electronic states. rev-vdW-DF2's also tested for a magnet, and the other methods have spin only where it found one. In a bond or a structure the slab's atoms are marked (s) and the layer's (l), and z is from the slab's highest atom under the layer alone. Atoms count as bonded within 1.22 times the sum of their covalent radii plus 0.1 Å, and hollows of different stacking aren't told apart. Wavenumbers are with the slab held still, so by the reduced mass the stretch of a bond to one of its atoms is too low, by up to about half where that atom is much the lighter. The layer is held still too, so the stretch of a heavy atom's bond to one of its light atoms can be several times too low. The layer serves as the surface. Its atoms stay near their places in the lowest arrangement found in which all touch the slab, and none of the slab's moves by over about 1.8 Å. Each energy is taken against that layer alone. Whatever the equation names is added to the whole layer. Whether such a layer would form, or last at a process's temperature, isn't tested here.", "the_layer_alone_in_rev-vdW-DF2": {"copies_by_their_bonds": {"Si to 1 Ni and 3 Si": 9, "Si to 1 Si": 9}, "contacts_of_bonding_length_between_copies": {"Si–Si": 27}}, "known_errors": ["Against 9 binding energies of H, O and small molecules on Ru, Rh and Ir, derived from measurements, the mean absolute error was 0.33 eV (29% of the mean size) in rev-vdW-DF2, 0.49 (43%) in r²SCAN+rVV10, 0.33 (29%) in optB88-vdW and 0.29 (25%) in RPBE. In rev-vdW-DF2, all of them were too strong. RPBE's error is mostly that of NH₃ and two alkanes, which it binds too weakly or not at all. In rev-vdW-DF2, 7 differences between them of over 0.2 eV (0.61 on average) were 25% off, and 100% had the right sign. So rev-vdW-DF2 missed our pass mark (0.2 eV and 25%, with differences under 50% off and 85% right in sign). Trends between faces are barely tested. No measured case had a halogen, a precursor or a large ligand, or was on Mo or a compound.", "That check is of clean faces. Among spectators only two values were checked, water's binding among O on Ru and CO's barrier to burning among O on Rh (with 0.44 of a layer, against the measured 0.5), and the mean absolute error was 0.18 eV (20% of the mean size) in rev-vdW-DF2, 0.33 (37%) in r²SCAN+rVV10, 0.18 (21%) in optB88-vdW and 0.27 (30%) in RPBE. These are too few for a pass.", "A lower arrangement may exist. A fragment that is no step's reactant has seldom had such a start.", "Of 161 random states and tops on covered faces, a search twice as long from another seed found one lower by over 0.1 eV for 29 (18%), by 1.12 eV at most, and only a higher one for 25. It found one for 1 of the 2 that had none.", "In 14 random cases with no spin in the narrower cells, VASP's r²SCAN+rVV10 gave the saddles' heights over their two ends within 0.008 eV of this program's on average (1.0% of their mean size), and 0.04 eV at worst."], "search": "The learned potential PET-MAD relaxed 112 starts, and then 96 changes to the lowest. Another learned potential relaxed the lowest again, with more starts. DFT relaxed 2 of the proposed structures.", "reaction": "CpH(g) → CpH*", "its_energy_eV": {"covered": {"rev-vdW-DF2": -1.58, "r²SCAN+rVV10": -1.77, "optB88-vdW": -1.77, "RPBE": -0.62, "range": "1.15 eV, 80% of their mean size (0.19 eV without RPBE)", "signs": "agree"}, "clean": {"rev-vdW-DF2": -1.46, "r²SCAN+rVV10": -1.65, "optB88-vdW": -1.48, "RPBE": -0.45}}, "rise_from_the_clean_face_eV": {"rev-vdW-DF2": -0.12, "r²SCAN+rVV10": -0.12, "optB88-vdW": -0.28, "RPBE": -0.17, "range": "0.16 eV, 93% of their mean size (0.16 eV without RPBE)", "signs": "agree"}, "in_rev-vdW-DF2": {"bonded": "C to 1 Si (×2)", "bonded_on_the_clean_face": "C to 1 Si (×2)", "bonds_to_the_slab_Å": {"C5–Si(l)": [1.99], "C10–Si(l)": [1.95]}, "own_bonds_Å": {"C1–C3": 1.35, "C3–C5": 1.49, "C5–C7": 1.54, "C1–C10": 1.5, "C7–C10": 1.55}, "bader_charge_e": -1.08, "bader_charges_e": {"C1": -0.07, "C3": -0.06, "C5": -0.53, "C7": 0.03, "C10": -0.58}, "work_function_eV": {"the_layer_alone": 4.77, "with_it": 4.23}, "structure_Å": "C1 0.00 0.00 5.30; H2 0.95 -0.48 5.54; C3 -1.18 -0.63 5.09; H4 -1.34 -1.71 5.16; C5 -2.21 0.34 4.63; H6 -3.26 0.11 4.88; C7 -1.66 1.67 5.18; H8 -1.90 1.75 6.26; H9 -2.06 2.57 4.68; C10 -0.14 1.47 5.00; H11 0.51 2.14 5.58; Si(l) -1.94 0.45 2.66; Si(l) 0.11 1.61 3.08"}, "notes_on_the_results": {"doubts": ["CpH* moves an atom of the slab or the layer by 1.42 Å, so it doesn't simply lie on the face as that was cut."]}, "run_times": ["a search for a fragment's layers with the learned potential PET-MAD (129 atoms): 3,088 s on 16 vCPUs (AMD EPYC).", "anneals by molecular dynamics, and relaxations with a learned potential, and not DFT (126 atoms): 99 s on one shared H100.", "relaxations with a learned potential, and not DFT, 2 runs (126 to 137 atoms): 1 to 37 s each on one shared H100.", "rev-vdW-DF2 relaxation of a slab in our DFT code, 4 runs (126 to 137 atoms): 89 to 475 s each on 16 vCPUs (AMD EPYC, Intel Xeon).", "rev-vdW-DF2 single point on a slab in our DFT code, with a search for lower electronic states, 4 runs (126 to 137 atoms): 62 to 525 s each on 16 vCPUs (AMD EPYC, Intel Xeon).", "a search for a fragment's poses with the learned potential PET-MAD (137 atoms): 1,489 s on 16 vCPUs (Intel Xeon).", "r²SCAN+rVV10 single point on a slab in our DFT code, with a search for lower electronic states, 2 runs (126 to 137 atoms): 231 to 443 s each on 16 vCPUs (AMD EPYC, Intel Xeon).", "optB88-vdW single point on a slab in our DFT code, with a search for lower electronic states, 2 runs (126 to 137 atoms): 143 to 195 s each on 16 vCPUs (Intel Xeon).", "RPBE single point on a slab in our DFT code, with a search for lower electronic states, 2 runs (126 to 137 atoms): 53 to 76 s each on 16 vCPUs (AMD EPYC).", "rev-vdW-DF2 force constants of an adsorbate by finite differences in our DFT code, 2 runs (137 atoms): 812 to 1,332 s each on 16 vCPUs (AMD EPYC, Intel Xeon)."]}